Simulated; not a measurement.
{"step": "RuCp2* → Ru(Cp)* + (Cp)*", "covered_by": "O*, 16 in the cell, or 10.1 a nm²", "abbreviations": {"Cp": "cyclopentadienyl, C5H5"}, "face": "Ru(0001)", "about": "Part of a network of reactions for the thermal atomic layer deposition of Ru on itself. The slab was cut from the crystal at rev-vdW-DF2's lattice (a = 2.711, c = 4.276 Å), and is 6.4 Å thick, with its lowest 50% of atoms held. In rev-vdW-DF2's tests of this slab with Cl, CO and an adatom, a finer k-mesh than the energies' moved an energy of adsorption by up to 0.01 eV (0.5%), a wider cell (where the site was the same) by 0.01 eV (0.6%), and more held layers by 0.07 eV (3.3%), where the percentages are of those energies' mean size.", "method": "Plane-wave PAW DFT in our DFT code. rev-vdW-DF2 made the structures and vibrations, from starts that learned potentials proposed, and r²SCAN+rVV10, optB88-vdW and RPBE are single points on those structures. optB88-vdW is close kin to rev-vdW-DF2, so their agreement shows little. RPBE has no dispersion, so it binds large fragments too weakly, to the slab and to each other. A star marks what is adsorbed. Energies are electronic, with no zero-point energy unless they say so. PET-MAD ran with D3 dispersion. The slab is Ru100, with its lowest 50 atoms held, in a cell of 1.59 nm² by 27.5 Å, with a dipole correction. Its k-mesh is 2×2 shifted for structures and 3×3 shifted for energies, which are extrapolated from a Gaussian smearing of 0.2 eV. Each energy had a search for lower electronic states. rev-vdW-DF2's also tested for a magnet, and the other methods have spin only where it found one. In a bond or a structure the slab's atoms are marked (s) and the layer's (l), and z is from the slab's highest atom under the layer alone. Atoms count as bonded within 1.22 times the sum of their covalent radii plus 0.1 Å, and hollows of different stacking aren't told apart. Wavenumbers are with the slab held still, so by the reduced mass the stretch of a bond to one of its atoms is too low, by up to about half where that atom is much the lighter. The layer is held still too, so the stretch of a heavy atom's bond to one of its light atoms can be several times too low. The layer's copies are spectators, and whatever the equation names is added to them. Every structure has that same count, which stay whole on the slab but are arranged anew, and its energy is taken against the layer alone, as its own search arranged it, which needn't be the lowest way. What is added can squeeze the spectators into the rest of a small cell, which can cost more than on a wide face at this coverage. Only a metal atom that is added, bare or in a complex, may bond to spectators, and not if one of its ligands is their like. Any other bond to one counts as another species, and so as another step. Whether such a layer would form, or last at a process's temperature, isn't tested here. Each reactant and product is at its lowest found, in a cell of its own with the whole layer. But RuCp2* was sought by landing the free molecule, so a lower form may lie behind a barrier. A path may pass through such a form, and the values still count from the given one.", "the_layer_alone_in_rev-vdW-DF2": {"copies_by_their_bonds": {"O to 3 Ru": 16}}, "search": "The learned potential PET-MAD began 32 scans, tried tops in 32 further arrangements of the spectators, and refined the lowest. DFT tried 2 of its lowest paths, and a lower one may exist. Moves between sites, of the spectators too, are taken to be faster than the step.", "known_errors": ["Against 15 barriers of small molecules on Ru, Rh, Ir and NiAl, derived from measurements (three are those of functionals that match molecular beams, one of them RPBE), the mean absolute error was 0.41 eV (46% of the mean size) in rev-vdW-DF2, 0.50 (55%) in r²SCAN+rVV10, 0.35 (39%) in optB88-vdW and 0.16 (18%) in RPBE. On average rev-vdW-DF2 put the 7 from the gas 0.56 eV (77%) too low, the 5 splittings on the surface 0.29 eV (31%) too low and the 3 recombinations 0.28 eV (22%) too high. In rev-vdW-DF2, 29 differences between them of over 0.2 eV (0.87 on average) were 58% off, and 86% had the right sign. So rev-vdW-DF2 missed our pass mark (0.2 eV and 25%, with differences under 50% off and 85% right in sign). RPBE met it. Trends between faces are barely tested. No measured case had a halogen, a precursor or a large ligand, or was on Mo or a silicide.", "In all 26 whole reactions that were checked against tabulated enthalpies (of metal halides, carbonyls and RuO₄), all four methods put the way from the gaseous precursor to the film too far uphill, by a mean 1.6 to 1.9 eV a molecule (47% to 57% of the mean size). Their spread doesn't show this error, and how it's shared among the steps is unknown.", "That check is of clean faces. Among spectators only two values were checked, water's binding among O on Ru and CO's barrier to burning among O on Rh (with 0.44 of a layer, against the measured 0.5), and the mean absolute error was 0.18 eV (20% of the mean size) in rev-vdW-DF2, 0.33 (37%) in r²SCAN+rVV10, 0.18 (21%) in optB88-vdW and 0.27 (30%) in RPBE. These are too few for a pass.", "A lower arrangement may exist. A fragment that is no step's reactant has seldom had such a start.", "Of 161 random states and tops on covered faces, a search twice as long from another seed found one lower by over 0.1 eV for 29 (18%), by 1.12 eV at most, and only a higher one for 25. It found one for 1 of the 2 that had none.", "In 14 random cases with no spin in the narrower cells, VASP's r²SCAN+rVV10 gave the saddles' heights over their two ends within 0.008 eV of this program's on average (1.0% of their mean size), and 0.04 eV at worst."], "outcome": "The top is a saddle that was converged on DFT's forces, with a negative curvature along its mode. DFT relaxations from its two sides gave the structures before and after it. Those could stop at 0.05 eV/Å, so either may be a shelf and no true minimum. It's the highest point of a path of several stages, not all of which DFT followed.", "top_above_the_reactants_eV": {"covered": {"rev-vdW-DF2": 2.22, "r²SCAN+rVV10": 2.19, "optB88-vdW": 1.96, "RPBE": 2.37, "range": "0.41 eV, 19% of their mean size (0.26 eV without RPBE)"}, "clean": {"rev-vdW-DF2": 1.19, "r²SCAN+rVV10": 1.26, "optB88-vdW": 1.21, "RPBE": 1.25}}, "top_above_the_free_molecule_eV": {"covered": {"rev-vdW-DF2": 1.2, "r²SCAN+rVV10": 0.89, "optB88-vdW": 0.79, "RPBE": 2.83, "range": "2.04 eV, 143% of their mean size (0.41 eV without RPBE)", "signs": "agree"}, "clean": {"rev-vdW-DF2": 0.08, "r²SCAN+rVV10": -0.18, "optB88-vdW": 0.15, "RPBE": 1.78}}, "rise_of_the_top_from_the_clean_face_eV": {"rev-vdW-DF2": 1.12, "r²SCAN+rVV10": 1.06, "optB88-vdW": 0.64, "RPBE": 1.04, "range": "0.48 eV, 50% of their mean size (0.48 eV without RPBE)", "signs": "agree"}, "rates": {"about": "By transition-state theory, at kT/h over the highest in free energy of the top and the two sides, with no tunnelling, diffusion or count of equivalent paths. Where two fragments meet, a constant is per site, and is to be multiplied by both coverages. The adsorbate's atoms vibrate harmonically on a rigid slab, with imaginary modes and those under 50 cm⁻¹ raised to that, which understates the entropy of what is loosely bound. They leave out the layer's own vibrations and the entropy of its arrangements. The products apart have no energy here, so no rise to them is counted.", "°C": [200, 300, 400], "forward": {"rev-vdW-DF2_zero_point_change_to_the_top_eV": -0.05, "rev-vdW-DF2_prefactor_over_the_top_at_300_°C_per_s": "1.7e+13", "log10_rate_constant_per_s": {"rev-vdW-DF2": [-9.9, -5.8, -2.9], "r²SCAN+rVV10": [-9.6, -5.6, -2.7], "optB88-vdW": [-7.2, -3.5, -1.0], "RPBE": [-11.6, -7.2, -4.1], "range": [4.4, 3.7, 3.1], "range_without_RPBE": [2.7, 2.3, 1.9]}}, "from_the_gas": {"about": "Of an ideal gas that is trapped at every collision, and then either leaves or takes this step, on 15 sites a nm². It assumes a free way to where the path begins, which may be a ready hole in the layer, so the real chance may be orders of magnitude lower.", "collisions_per_site_and_s_at_10_Pa": [5300.0, 4800.0, 4500.0], "log10_chance_per_collision_if_the_way_in_is_free": {"rev-vdW-DF2": [-16.0, -13.7, -12.0], "r²SCAN+rVV10": [-12.7, -11.0, -9.7], "optB88-vdW": [-11.7, -10.1, -8.9], "RPBE": [-33.4, -28.0, -24.2], "range": [21.7, 17.9, 15.3], "range_without_RPBE": [4.3, 3.6, 3.1]}}}, "in_rev-vdW-DF2": {"apart": {"RuCp2*": "C to 1 Ru"}, "along_the_path": {"before": {"eV_against_the_top_on_the_structures_mesh": -0.49, "parting_Ru1–C12_Å": 2.21, "bonded": "Ru to 1 Ru; Ru to a spectator's O (×2)"}, "top": {"eV_against_the_top_on_the_structures_mesh": 0.0, "parting_Ru1–C12_Å": 3.06, "bonded": "Ru to 1 Ru; Ru to a spectator's O (×2)"}, "after": {"eV_against_the_top_on_the_structures_mesh": -0.08, "parting_Ru1–C12_Å": 3.89, "bonded": "Ru to 1 Ru; Ru to a spectator's O (×2)"}}, "at_the_top": {"bonds_to_the_slab_Å": {"Ru1–Ru(s)": [2.82]}, "own_bonds_Å": {"Ru1–C2": 2.19, "Ru1–C4": 2.17, "C2–C4": 1.43, "Ru1–C6": 2.16, "C4–C6": 1.44, "Ru1–C8": 2.15, "C6–C8": 1.43, "Ru1–C10": 2.16, "C2–C10": 1.43, "C8–C10": 1.45, "C12–C14": 1.4, "C14–C16": 1.43, "C16–C18": 1.42, "C12–C20": 1.46, "C18–C20": 1.39}, "bader_charge_e": 1.06, "bader_charges_e": {"Ru1": 0.89, "C2": -0.08, "C4": -0.08, "C6": -0.07, "C8": -0.1, "C10": -0.09, "C12": -0.08, "C14": -0.04, "C16": 0.0, "C18": -0.01, "C20": -0.02}, "work_function_eV": {"the_layer_alone": 6.42, "with_it": 4.99}, "moment_of_the_cell_μB": 0.8, "wavenumbers_cm-1": "73i 40 62 68 80 91 97 118 132 146 155 167 372 383 395 492 515 558 563 564 615 697 726 760 805 806 830 834 837 871 884 902 929 950 965 984 996 1006 1027 1049 1051 1107 1114 1202 1246 1248 1261 1347 1350 1371 1393 1410 1454 3120 3132 3132 3139 3144 3147 3147 3151 3158 3177", "to_the_nearest_spectators_Å": ["Ru1–O(l) 2.06", "Ru1–O(l) 2.10", "H5–O(l) 2.06"], "structure_Å": "Ru1 0.00 0.00 2.78; C2 -1.26 -1.22 4.08; H3 -2.35 -1.24 4.01; C4 -0.37 -2.06 3.35; H5 -0.65 -2.86 2.68; C6 0.98 -1.69 3.69; H7 1.89 -2.14 3.28; C8 0.92 -0.62 4.63; H9 1.77 -0.12 5.09; C10 -0.48 -0.33 4.87; H11 -0.86 0.45 5.52; C12 0.26 2.68 4.24; H13 0.84 1.85 4.63; C14 -1.12 2.85 4.27; H15 -1.88 2.12 4.54; C16 -1.39 4.22 3.93; H17 -2.38 4.66 3.85; C18 -0.16 4.88 3.70; H19 -0.04 5.92 3.42; C20 0.86 3.95 3.85; H21 1.92 4.12 3.71; Ru(s) 0.02 -0.22 -0.03; O(l) 1.32 0.62 1.33; O(l) -1.28 0.70 1.28; O(l) -1.32 -4.15 1.21"}}, "notes": ["On the clean face, the saddle's mode hardly changes the reacting Ru–C distance, so it's mainly another motion, such as a turn, a slide or an approach to the slab.", "The two faces' tops are bound in unlike ways, so their difference includes a change of path.", "In RPBE the reactant lies above the free molecule at this structure, so barriers and rates from that state mean little there."], "run_times": ["a search for a fragment's layers with the learned potential PET-MAD (137 atoms): 3,325 s on 16 vCPUs (AMD EPYC).", "anneals by molecular dynamics, and relaxations with a learned potential, and not DFT (116 atoms): 103 s on one shared H100.", "relaxations with a learned potential, and not DFT (116 atoms): 1 s on one shared H100.", "rev-vdW-DF2 relaxation of a slab in our DFT code, 4 runs (116 atoms): 72 to 121 s each on 16 vCPUs (AMD EPYC).", "rev-vdW-DF2 single point on a slab in our DFT code, with a search for lower electronic states, 3 runs (116 atoms): 77 to 1,006 s each on 16 vCPUs (AMD EPYC).", "a search for a fragment's poses with the learned potential PET-MAD (121 atoms): 428 s on 16 vCPUs (AMD EPYC).", "a search for a step's saddles with the learned potential PET-MAD, 2 runs (121 to 137 atoms): 2,697 to 6,174 s each on 16 vCPUs (AMD EPYC).", "a search for a fragment's poses among spectators with the learned potential PET-MAD (137 atoms): 262 s on 16 vCPUs (AMD EPYC).", "rev-vdW-DF2 search for a saddle and its ends in our DFT code, with the learned potential PET-MAD choosing the steps (137 atoms): 9,509 s on 16 vCPUs (AMD EPYC).", "r²SCAN+rVV10 single point on a slab in our DFT code, with a search for lower electronic states (116 atoms): 572 s on 16 vCPUs (AMD EPYC).", "optB88-vdW single point on a slab in our DFT code, with a search for lower electronic states (116 atoms): 109 s on 16 vCPUs (AMD EPYC).", "RPBE single point on a slab in our DFT code, with a search for lower electronic states (116 atoms): 77 s on 16 vCPUs (AMD EPYC).", "rev-vdW-DF2 single point on a slab in our DFT code, with a search for lower electronic states (137 atoms): 755 s on 32 vCPUs (AMD EPYC).", "r²SCAN+rVV10 single point on a slab in our DFT code, with a search for lower electronic states (137 atoms): 1,055 s on 32 vCPUs (AMD EPYC).", "optB88-vdW single point on a slab in our DFT code, with a search for lower electronic states (137 atoms): 709 s on 32 vCPUs (AMD EPYC).", "RPBE single point on a slab in our DFT code, with a search for lower electronic states (137 atoms): 526 s on 32 vCPUs (AMD EPYC).", "rev-vdW-DF2 force constants of an adsorbate by finite differences in our DFT code, 4 runs (137 atoms): 3,359 to 4,110 s each on 16 vCPUs (AMD EPYC)."]}